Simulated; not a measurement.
{"formula": "RbV5Te8", "space_group": "C2/m", "property": "electric field gradients and quadrupole couplings", "method": {"name": "r²SCAN+rVV10", "program": "dft", "known_error": "In our tests on 74 crystals, none a known magnet or with a U, 83 quadrupole couplings lay typically 10% from the measured ones, but small ones can be far off, and in four salts with nearly degenerate d orbitals Fe's Mössbauer splittings were mostly 1.6 to 3 times too large."}, "notes": ["The gradients are for atoms at rest. Vzz is the tensor's principal value of largest size. A coupling is the size of eQVzz/h, for the isotope's tabulated quadrupole moment Q (Stone, IAEA, INDC(NDS)-0833, 2021). A site's number counts its element's sites in the structure's order.", "Spin–orbit coupling is left out, which can move the gradients at and beside Te. In our tests it moved some heavy elements' by next to nothing, and Bi's in Bi₂Se₃ by over half.", "At Rb, Te1, Te2, Te3 and Te4, a coarser mesh of k-points may change the gradient by up to a quarter, or by 0.04 × 10²¹ V/m² where it is small.", "The gradients are those of the magnetic state, whose order, uneven filling of the orbitals or slight distortion can give a site a gradient or an asymmetry that the structure's symmetry forbids. Where it makes a site's atoms differ, the largest is given. An NQR line leaves out the hyperfine field of that order, which would split it.", "The remaining notes are on the crystal's structure and ground state.", "r²SCAN+rVV10 can give a metal moments that are too large, or that the real one lacks, and can choose the wrong order.", "r²SCAN's large moments on V made several metals' volumes over 5% too large in our tests."], "caution": "Some of these results are doubtful; see the notes after them.", "structure": {"cell": {"a": 20.05, "b": 3.94, "c": 9.732, "beta": 103.79}, "sites": [["Rb", "2a", 0, 0, 0], ["V", "2d", 0, 0.5, 0.5], ["V", "4i", 0.1526, 0, 0.4981], ["V", "4i", 0.2049, 0, 0.8316], ["Te", "4i", 0.0696, 0, 0.6755], ["Te", "4i", 0.2592, 0, 0.3473], ["Te", "4i", 0.334, 0, 0.0054], ["Te", "4i", 0.4113, 0, 0.6763]], "relaxed_in": "r²SCAN+rVV10", "starting_structure": "a calculated one, made by putting other elements into a structure from the Materials Project or the Crystallography Open Database and relaxing it with the learned potential PET-OMat"}, "values": {"sites": {"Rb": {"Vzz_1e21_V_per_m2": 3.64, "asymmetry": 0.17, "isotope": "87Rb", "quadrupole_coupling_size_MHz": 11.8, "highest_NQR_line_MHz": 5.91}, "V1": {"Vzz_1e21_V_per_m2": -3.57, "asymmetry": 0.29, "Vzz_axis": "at 71° to its shortest bond (to Te)", "isotope": "51V", "quadrupole_coupling_size_MHz": 4.49, "highest_NQR_line_MHz": 0.955}, "V2": {"Vzz_1e21_V_per_m2": -2.15, "asymmetry": 0.89, "Vzz_axis": "at 82° to its shortest bond (to Te)", "isotope": "51V", "quadrupole_coupling_size_MHz": 2.71, "highest_NQR_line_MHz": 0.531}, "V3": {"Vzz_1e21_V_per_m2": -3.55, "asymmetry": 0.89, "Vzz_axis": "along a", "isotope": "51V", "quadrupole_coupling_size_MHz": 4.47, "highest_NQR_line_MHz": 0.876}, "Te1": {"Vzz_1e21_V_per_m2": -10.4, "asymmetry": 0.04}, "Te2": {"Vzz_1e21_V_per_m2": -5.56, "asymmetry": 0.5}, "Te3": {"Vzz_1e21_V_per_m2": -11.3, "asymmetry": 0.48}, "Te4": {"Vzz_1e21_V_per_m2": 15.3, "asymmetry": 0.91}}}, "ground_state": {"method": "r²SCAN+rVV10", "program": "dft", "energy_above_hull_meV_per_atom": 0, "magnetic_order": "ferromagnetic"}, "notes_on_the_results": {"notes": ["By Löwdin's projections, V1's d orbitals hold 3.83 electrons, and dxy + dx²−y² − (dxz + dyz)/2 − dz² is −0.21, with z along the axis of Vzz; V2's d orbitals hold 3.84 electrons, and dxy + dx²−y² − (dxz + dyz)/2 − dz² is −0.11, with z along the axis of Vzz; V3's d orbitals hold 3.80 electrons, and dxy + dx²−y² − (dxz + dyz)/2 − dz² is −0.23, with z along the axis of Vzz. These counts move charge from anions to cations, so they compare only between sites with like neighbours, and to about 0.03 electron. A positive imbalance makes Vzz more positive, but uneven p orbitals, which aren't counted, often outweigh it.", "Where the asymmetry is near 1, Vzz's sign and axis say little."]}, "run_times": {"this_property": ["r²SCAN+rVV10 single point with electric field gradients, with its SCF unconverged, 4 runs (14 atoms, spin-polarised): from 12 min (240 k-points) to 27 min (576 k-points) on 16 vCPUs, summing to 72 min.", "r²SCAN+rVV10 single point with electric field gradients (14 atoms, 576 k-points, spin-polarised): 10 min on 32 vCPUs (Intel Xeon).", "r²SCAN+rVV10 single point with electric field gradients (14 atoms, 240 k-points, spin-polarised): 13 min on 16 vCPUs (Intel Xeon).", "r²SCAN+rVV10 single point, with its SCF unconverged (14 atoms, 294 k-points, spin-polarised): 6.8 min on 16 vCPUs (Intel Xeon).", "r²SCAN+rVV10 single point (14 atoms, 294 k-points, spin-polarised): 6.5 min on 32 vCPUs (Intel Xeon).", "Together these used 34 vCPU-hours."]}}